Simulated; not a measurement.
{"formula": "TlCu5V3O13", "space_group": "P-1", "property": "refractive index and optical absorption", "method": {"name": "r²SCAN by independent particles, moved to HSE06's gap, without excitons, local fields, phonons or spin–orbit coupling", "program": "dft", "known_error": "We have no test on magnets, and in our tests on 54 other crystals with direct gaps over 1.2 eV, it missed the refractive index measured below the gap by 3% on average."}, "notes": ["The onsets share the error of HSE06's gap. In our tests on nine magnetic oxides of copper, HSE06's gap was always wider than the measured one, by 1.4 eV on average.", "The remaining notes are on the crystal's structure and ground state.", "r²SCAN binds monovalent Cu in oxides too weakly against divalent Cu and the metal, by about 0.1 eV for each Cu atom in our test against measurement. So it makes Cu₂O unstable against CuO and Cu, though the real one is stable.", "r²SCAN can choose the wrong magnetic order, or give one to a crystal that really has none."], "caution": "Some of these results are doubtful; see the notes after them.", "structure": {"cell": {"a": 6.094, "b": 8.222, "c": 10.733, "alpha": 97.59, "beta": 92.92, "gamma": 90.44}, "sites": [["Tl", "2i", 0.2477, 0.0216, 0.4054], ["Cu", "2i", 0.0054, 0.6018, 0.773], ["Cu", "2i", 0.2248, 0.1096, 0.1057], ["Cu", "2i", 0.257, 0.3085, 0.6486], ["Cu", "2i", 0.275, 0.3551, 0.9411], ["Cu", "2i", 0.4916, 0.3938, 0.2304], ["V", "2i", 0.2409, 0.6196, 0.4934], ["V", "2i", 0.255, 0.6833, 0.1184], ["V", "2i", 0.2603, 0.9726, 0.7914], ["O", "2i", 0.0054, 0.7234, 0.4652], ["O", "2i", 0.0192, 0.6245, 0.185], ["O", "2i", 0.0296, 0.8447, 0.7826], ["O", "2i", 0.2328, 0.3436, 0.1183], ["O", "2i", 0.2322, 0.8832, 0.112], ["O", "2i", 0.2478, 0.5498, 0.6572], ["O", "2i", 0.2552, 0.46, 0.381], ["O", "2i", 0.253, 0.0792, 0.6673], ["O", "2i", 0.2711, 0.5903, 0.9662], ["O", "2i", 0.2785, 0.1162, 0.9258], ["O", "2i", 0.4542, 0.7431, 0.4794], ["O", "2i", 0.481, 0.8451, 0.7813], ["O", "2i", 0.4921, 0.3657, 0.7996]], "relaxed_in": "r²SCAN", "starting_structure": "a measured one from the Crystallography Open Database"}, "values": {"refractive_index_at_long_wavelengths": 2.25, "electronic_permittivity": 5.04, "refractive_index_at_589_nm": 2.36, "refractive_index_at_589_nm_by_polarisation": {"at 20° from c": 2.28, "at 19° from a": 2.36, "at 16° from b": 2.43}, "birefringence_at_long_wavelengths": 0.138, "birefringence_at_589_nm": 0.147, "abbe_number": 13, "onset_of_direct_absorption_at_1_per_μm_eV": 3.09, "onset_above_band_gap_eV": 0.08, "onset_of_direct_absorption_at_10_per_μm_eV": 3.29, "direct_absorption_at_589_nm_per_μm": 0, "efficiency_of_an_ideal_solar_cell_0.5_μm_thick_by_direct_absorption_percent": 3.7}, "ground_state": {"method": "r²SCAN", "program": "dft", "energy_above_hull_meV_per_atom": 12, "magnetic_order": "antiferromagnetic"}, "notes_on_the_results": {"notes": ["Every transition is moved up by 2.02 eV, which makes the least direct gap 3.00 eV, as in HSE06. That is also its band gap.", "The transition across r²SCAN's least direct gap is forbidden or nearly so: its Kane energy 2|p|²/m is under 0.01 eV. The first transition at that point whose mean Kane energy is 1 eV or more lies 2.40 eV higher.", "The polarisations' onsets lie close together: their spread, from where one reaches 1 per μm to where all do, is 0.04 eV.", "Up to 10 eV, the mean ε₂, smoothed by 0.1 eV, has peaks of 2.7 at 3.6 eV and 6.0 at 7.0 eV.", "Sunlight (AM1.5G) offers 1.8 mA/cm² above the band gap of 3.00 eV, of which a film 500 nm thick on a mirror, with no reflection at its front, absorbs 1.5. With only the radiative loss of a perfect absorber with that gap, a film's efficiency would be 3.7%. That is as uncertain as the absorption near the edge.", "The shift exceeds the gap that it corrects, so the strength of the absorption near the edge is uncertain. Where that absorption is strong, the index is uncertain too, even at long wavelengths. In a magnet one shift for all transitions is crude, and those within an ion's own shell, which colour many such crystals, are missing. If p, d or f levels of Tl form a band edge, spin–orbit coupling mixes them, which can brighten a weak or forbidden transition, though not one that parity forbids.", "The remaining notes are on the crystal's structure and ground state.", "Without a U, the gap in r²SCAN of a compound with moments on an open d shell can be several times too narrow."]}, "run_times": {"this_property": ["HSE06 single point with band energies (88 atoms, 6 k-points, bands at 1 k-point, spin-polarised): 2.8 min on 32 vCPUs (AMD EPYC).", "r²SCAN single point with independent-particle optics (88 atoms, 36 k-points, 18-point k-mesh for the optics, 748 bands, k·p interpolation between the k-points, spin-polarised): 13 min on 16 vCPUs (AMD EPYC).", "r²SCAN single point with independent-particle optics (88 atoms, 36 k-points, 1 k-point for the optics, 168 empty bands, spin-polarised): 17 min on 16 vCPUs (AMD EPYC).", "Together these used 9.4 vCPU-hours."]}}